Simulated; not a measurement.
{"formula": "RaSrInSbO6", "space_group": "F-43m", "property": "spin–orbit splittings at the band edges", "method": {"name": "r²SCAN with spin–orbit coupling", "program": "dft", "known_error": "In our tests on 11 semiconductors with no atom heavier than tellurium, r²SCAN's split-off energies were typically 5% under the measured ones (in Carrier and Wei, arXiv:cond-mat/0403409), while its gaps are usually too narrow, and its spin splittings have had only one test against measurement (Sakano et al., arXiv:1205.3005)."}, "notes": ["The bands, and so the gap, were made self-consistent with spin–orbit coupling, with no atom moved.", "The remaining notes are on the crystal's structure and ground state.", "Nearly all the compounds of Ra from which the hull is built are copies of like elements' compounds, so a missing competing phase is likelier than usual.", "The gap of an oxide of Zn, Cd, In or tetravalent Sn in r²SCAN is often half the real one."], "values": {"r²SCAN_gap_without_the_coupling_eV": 1.69, "r²SCAN_gap_with_the_coupling_eV": 1.69, "valence_top_at": "Γ", "conduction_bottom_at": "Γ", "valence_split_off_energy_eV": 0.018, "valence_spin_splitting_meV": 0, "conduction_spin_splitting_meV": 0, "conduction_spin_splitting_coefficient_α_eV_Å": "under 0.05"}, "structure": {"cell": {"a": 8.275}, "sites": [["Ra", "4a", 0, 0, 0], ["Sr", "4b", 0.5, 0.5, 0.5], ["In", "4c", 0.25, 0.25, 0.25], ["Sb", "4d", 0.75, 0.75, 0.75], ["O", "24g", 0.5098, 0.25, 0.25]], "relaxed_in": "r²SCAN", "starting_structure": "a guess, made by putting other elements into another crystal's structure, with its cell estimated from like compounds, by learned potentials and a fit to DFT's volumes"}, "ground_state": {"method": "r²SCAN", "program": "dft", "energy_above_hull_meV_per_atom": 32, "magnetic_order": "none"}, "notes_on_the_results": {"notes": ["Without the coupling, the valence edge at Γ is a threefold level. With it, the edge there is fourfold, counting spins, and a twofold level lies 18 meV lower, which is the split-off energy.", "Without the coupling, the conduction edge isn't a threefold level that lies clear of the other bands, so it gets no split-off energy.", "Spins at the valence edge: the band's two branches lie within 1 meV of each other. At Γ the level is fourfold, or nearly, so no one linear coefficient describes it.", "Spins at the conduction edge: the band's two branches lie within 1 meV of each other. Near Γ they have no splitting that is linear in k, or one with a coefficient under 0.05 eV Å."]}, "run_times": {"this_property": ["r²SCAN+SOC single point with band energies (10 atoms, 4×4×4 k-mesh, with a search for the band edges over many further k-points): 37 s on 16 vCPUs (Intel Xeon)."]}}